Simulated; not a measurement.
{"formula": "BaIrSnGe", "space_group": "P4/nmm", "property": "optical response and colour of a metal", "method": {"name": "r²SCAN", "program": "dft", "known_error": "In our tests on 21 metals, its reflectance near 633 nm missed the measured one by 4 percentage points in the median, but by 19 to 28 in copper, TiN and AuAl₂, and in an earlier test by 38 in VN."}, "notes": ["The spectrum is that of independent particles, without local fields or spin–orbit coupling. The free electrons' damping isn't calculated, but taken as 0.1 eV. The transitions between bands are smeared by 0.1 eV, and their lifetimes, which would smooth peaks and dips, are left out.", "A reflectance is a flat surface's at normal incidence, and the colour is that of its mirror reflection in daylight. They and ε are means over polarisations. The film is free-standing and has that mean ε, and the sunlight is AM1.5G. The sphere is far smaller than the wavelength, and a value for a range is a mean over photon energy. The dip is the lowest clear local minimum from 390 to 750 nm, and its place is only rough.", "The lowest plasmon is taken as the first energy at which ε₁ rises through zero with an ε₂ under 2, or under 5 if that zero is sharp. The strongest peak of energy loss can lie far higher. Over 8 eV ε₁ often grazes zero, so the plasmon can be many eV wide, and another zero could have counted. Its energy hasn't been tested against measurement."], "values": {"unscreened_plasma_energy_of_free_electrons_eV": 4.92, "least_unscreened_plasma_energy_over_polarisations_eV": 1.4, "polarisation_of_plasmon_and_onset": "across c", "lowest_plasmon_eV": 11.55, "interband_onset_eV": null, "reflectance_percent": {"450 nm": 37, "550 nm": 49, "633 nm": 57, "650 nm": 58}, "permittivity_at_633_nm": {"ε1": -5.4, "ε2": 15}, "dip_in_reflectance": {"wavelength_nm": 440, "reflectance_percent": 36}, "interband_ε2": {"0.5 eV": 8.1, "0.75 eV": 11, "1 eV": 15, "1.25 eV": 18, "1.5 eV": 19, "2 eV": 13, "3 eV": 8.5, "5 eV": 6.1}, "plasmonic_quality_−ε1/ε2_at_633_nm": 0.37, "colour_CIELAB": {"L*": 76, "a*": 1, "b*": 13, "C*": 13}, "sunlight_absorbed_by_an_opaque_piece_percent": 46, "daylight_through_a_10_nm_film_percent": 37, "width_of_hyperbolic_range_eV": 0.12, "absorption_of_a_small_sphere_in_water_um2_per_um3": {"400 to 700 nm": 21, "700 to 1350 nm": 5.9}, "mean_interband_ε2_from_800_to_2500_nm": 15}, "structure": {"origin_choice": 2, "cell": {"a": 4.217, "c": 12.179}, "sites": [["Ba", "2c", 0.25, 0.25, 0.2422], ["Ir", "2a", 0.75, 0.25, 0], ["Sn", "2b", 0.75, 0.25, 0.5], ["Ge", "2c", 0.25, 0.25, 0.8952]], "relaxed_in": "r²SCAN", "starting_structure": "a calculated one from the Alexandria database"}, "ground_state": {"method": "r²SCAN", "program": "dft", "energy_above_hull_meV_per_atom": 96, "magnetic_order": "none"}, "notes_on_the_results": {"notes": ["The free electrons' plasma energy is 4.92 eV (5.9 across c and 1.4 along c). The plasmon is given for light polarised across c, where the crystal conducts best. That polarisation's ε₁ first rises through zero at 2.99 eV, but with an ε₂ of 10 that is too damped to count as a plasmon. The lowest zero that is sharp, or has little loss, is the plasmon at 11.55 eV.", "Up to 8 eV, the mean ε₂ of the transitions between bands has local peaks of 19 at 1.6 eV, 10 at 3.2 eV and 7.0 at 5.9 eV. For light polarised across c, the ε₂ of the transitions between bands is already over 1 at 0.3 eV, the lowest energy that is looked at, so no onset is given. A clear window, in which it stays under 1 just above the plasmon, is looked for only where the plasmon lies under 5 eV.", "At 633 nm, by axis, ε is −7.2 + 16i across c and −1.6 + 12i along c. Depending on the polarisation, it reflects 61% across c and 48% along c, a contrast of 12 points by the unrounded values.", "Between 0.5 and 5 eV, a small sphere of it in water absorbs with its most prominent peak at 2.63 eV, where its cross-section for each volume is 27 μm² per μm³ and ε is −2.9 + 8.6i for the polarisation that absorbs most. By 5 eV that cross-section has risen further, to 69. The sphere's plasmon needs ε₁ near −3.5 and a small ε₂.", "From 0.79 eV to 0.91 eV the crystal is hyperbolic: ε₁ is negative for one polarisation and positive for another, and in both larger in size than ε₂. The loss matters least at 0.90 eV, where ε is −19 + 17i across c and 13 + 12i along c. Its lower end is set by the positive ε₁, and just beyond it ε is 12 + 12i along c. Its upper end is set by the negative ε₁, and just beyond it ε is −17 + 18i across c."]}, "run_times": {"this_property": ["r²SCAN single point with independent-particle optics (8 atoms, 300 k-points, 75-point k-mesh for the optics, 138 bands, k·p interpolation between the k-points): 82 s on 4 vCPUs (Intel Xeon)."]}}